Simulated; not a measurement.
{"formula": "Pb2ZnO2Cl2", "space_group": "C2/m", "property": "band gap", "method": {"name": "HSE06, without phonons or spin–orbit coupling, but for the values that name the coupling", "program": "dft", "known_error": "In our tests on ten halides of Tl or Pb, HSE06 without spin–orbit coupling missed the measured gap by 0.3 eV on average, either way."}, "notes": ["HSE06's band edges were sought on its k-mesh, at points where the ground state's bands lie at or near their edges, and where its own levels pointed to a narrower gap. So a place that symmetry doesn't fix is usually taken from those bands, and is only rough.", "The change that spin–orbit coupling makes to the gap is from HSE06 made self-consistent with it.", "In our tests on five halides of Tl or Pb, HSE06's gap with the coupling was 0.4 to 1.0 eV narrower than the measured one.", "Coordinates of k are in the reciprocal axes of the conventional cell."], "structure": {"cell": {"a": 11.461, "b": 3.786, "c": 7.493, "beta": 121.8}, "sites": [["Pb", "4i", 0.1871, 0, 0.7551], ["Zn", "2a", 0, 0, 0], ["O", "4i", 0.1821, 0, 0.063], ["Cl", "4i", 0.4378, 0, 0.7089]], "relaxed_in": "r²SCAN+rVV10", "starting_structure": "a calculated one, made by putting other elements into a structure from the Materials Project or the Crystallography Open Database and relaxing it with the learned potential PET-OMat"}, "values": {"band_gap_eV": 3.53, "gap_type": "indirect", "valence_top_at": "zone-boundary point k = (1, 0, 0)", "conduction_bottom_at": "near k = (1.07, 0, −0.34)", "least_direct_gap_eV": 3.65, "least_direct_gap_at": "near k = (1.06, 0, −0.28)", "band_gap_with_spin_orbit_eV": 3.34, "least_direct_gap_with_spin_orbit_eV": 3.44}, "ground_state": {"method": "r²SCAN+rVV10", "program": "dft", "energy_above_hull_meV_per_atom": 6, "band_gap_eV": 2.9, "band_gap_with_spin_orbit_eV": 2.7, "magnetic_order": "none"}, "run_times": {"this_property": ["HSE06 single point with band energies, 2 runs (7 atoms): 7 s (30 k-points, bands at 4 k-points) and 9 s (72 k-points, bands at 5 k-points) on 16 vCPUs (AMD EPYC).", "HSE06+SOC single point with band energies (7 atoms, 30 k-points, bands at 4 k-points): 35 s on 16 vCPUs (AMD EPYC).", "Together these used 14 vCPU-minutes."]}}